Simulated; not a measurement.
{"formula": "CaAu4Sb", "space_group": "F-43m", "property": "plasma frequency and Fermi velocity", "method": {"name": "r²SCAN", "program": "The DFT code and BoltzTraP2 26.3.1", "known_error": "In our tests on 28 metals, its plasma frequencies missed the measured ones by 13% in the median and were mostly too high, most of all in the magnets Fe and FeSn, at 1.7 and 2.6 times the measured."}, "notes": ["BoltzTraP2 interpolated the bands from 72 irreducible k-points. The sums over the Fermi surface are at 300 K, without spin–orbit coupling. The plasma frequency is Drude's, unscreened. All electrons are taken to have one mean free path λ, which isn't calculated. Correlations that make electrons heavier are left out."], "values": {"plasma_frequency_eV": 3.62, "rms_fermi_velocity_1e5_m_per_s": 5.27, "resistivity_times_mean_free_path_1e-16_ohm_m2": 20.2}, "structure": {"cell": {"a": 7.943}, "sites": [["Ca", "4a", 0, 0, 0], ["Au", "16e", 0.6253, 0.6253, 0.6253], ["Sb", "4c", 0.25, 0.25, 0.25]], "relaxed_in": "r²SCAN", "starting_structure": "a calculated one from the Alexandria database"}, "ground_state": {"method": "r²SCAN", "program": "dft", "energy_above_hull_meV_per_atom": 64, "magnetic_order": "none"}, "notes_on_the_results": {"notes": ["On their own k-mesh, these sums have 0.38 states per eV and atom at the Fermi level."]}, "run_times": {"this_property": ["r²SCAN single point with band energies, 2 runs (6 atoms, 7×7×7 k-mesh): 10 s (bands at 35 k-points) and 15 s (bands at 72 k-points) on 4 vCPUs (AMD EPYC).", "r²SCAN single point with band energies (6 atoms, 7×7×7 k-mesh, bands at 320 k-points): 16 s on 16 vCPUs (AMD EPYC).", "BoltzTraP2, band interpolation and Boltzmann transport, 2 runs (6 atoms): 4 s (1 band, 35 irreducible k-points) and 4 s (2 bands, 72 irreducible k-points) on 4 vCPUs (AMD EPYC).", "Together these used 6.5 vCPU-minutes."]}}